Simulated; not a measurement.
{"formula": "CoPt2Cu", "space_group": "R-3m", "property": "orbital make-up of the electronic states", "method": {"name": "r²SCAN, with Löwdin's projections of the states", "program": "our DFT code", "known_error": "In our tests on 61 crystals, our DFT code and VASP agreed within 0.05 eV on a centre and 1 point on a share nine times in ten, but another choice of orbitals often changes a share by 10 to 60% of itself, and typically moves a centre by 0.1 eV, or by 0.3 for an early metal's d and 0.7 for a metal's p."}, "notes": ["Our DFT code projects the states on free atoms' orbitals, made orthogonal by Löwdin's method, and our own script averages over energy, so counts and shares are approximate.", "A shell's centre is the mean energy of the middle 80% of its filled states, over all its element's atoms, and its marks are the means around their 10% and 90% points. Its count includes its share of the bonds, so a formally empty shell has one too.", "Energies are from the Fermi level, and states are counted down to −12 eV. A shell may have gaps between its marks, so its centre is a mean and needn't be a level. Weight in a distant band can pull a mark far out, and the centre too.", "Densities of states are of both spins, and are converged to about 5%, except beside narrow peaks and in dips. Those at the Fermi level are averaged over about 0.1 eV, so beside a steep edge they take in its tail.", "The rest of the states lies in shells that aren't named, such as most elements' outer s, or in no orbital, as between the atoms. Most metals' empty p shells aren't projected on, so their neighbours' counts and shares take in part of that weight.", "These states are calculated without spin–orbit coupling, which would split Pt 5d.", "The remaining notes are on the crystal's structure and ground state.", "r²SCAN puts the magnetic metals Cr, Fe and Co too low in energy beside many of their compounds, so one that has been made can seem unstable, most of all where that element is among its competing phases.", "r²SCAN can give a metal moments that are too large, or that the real one lacks, and can choose the wrong order."], "values": {"filled_shells": {"Co 3d": {"electrons_per_atom": 7.7, "centre_eV": -2.56, "lower_mark_eV": -4.9, "upper_mark_eV": -0.6}, "Pt 5d": {"electrons_per_atom": 9.0, "centre_eV": -3.84, "lower_mark_eV": -6.3, "upper_mark_eV": -1.2}, "Cu 3d": {"electrons_per_atom": 9.8, "centre_eV": -2.58, "lower_mark_eV": -4.3, "upper_mark_eV": -1.4}}, "states_at_the_fermi_level_per_eV_per_atom": 0.75, "mean_states_per_eV_per_atom_in_ranges_from_the_fermi_level": {"−1.5 to 0 eV": 1.09, "−0.3 to 0 eV": 0.73, "0 to 0.3 eV": 0.73, "0 to 1.5 eV": 0.63}, "shares_at_the_fermi_level_percent": {"Co 3d": 47, "Pt 5d": 35, "Cu 3d": 4, "the rest": 14}, "states_at_the_fermi_level_per_eV_per_atom_of_its_element": {"Co 3d": 1.41, "Pt 5d": 0.53, "Cu 3d": 0.12}}, "structure": {"cell": {"a": 2.708, "c": 25.597}, "sites": [["Co", "3a", 0, 0, 0], ["Pt", "6c", 0, 0, 0.2509], ["Cu", "3b", 0, 0, 0.5]], "relaxed_in": "r²SCAN", "starting_structure": "a calculated one from the Alexandria database"}, "ground_state": {"method": "r²SCAN", "program": "our DFT code", "energy_above_hull_meV_per_atom": 60, "magnetic_order": "ferromagnetic"}, "notes_on_the_results": {"notes": ["Within 1.5 eV of the Fermi level the density of states, per eV and atom and averaged over about 0.1 eV, is highest (1.98) at the lower end of that range. Within 1.5 eV of the Fermi level it is lowest (0.46) at the upper end of that range.", "The remaining notes are on the crystal's structure and ground state.", "The crystal lies 60 meV per atom above another structure of this formula, one from Alexandria in space group P4/mmm."]}, "run_times": {"this_property": ["Our DFT code, r²SCAN single point with density of states (4 atoms, 15×15×15 k-mesh, 28×28×28 k-mesh for the density of states, spin-polarised): 60 s on 16 vCPUs (AMD EPYC)."]}}